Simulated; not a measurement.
{"formula": "FeWO4Cl", "space_group": "P4/nmm", "property": "electric field gradients and quadrupole couplings", "method": {"name": "r²SCAN+U+rVV10 (U = 2.5 eV on Fe and 3 eV on W)", "program": "dft", "known_error": "In our tests on 74 crystals, none a known magnet or with a U, 83 quadrupole couplings lay typically 10% from the measured ones, but small ones can be far off, and in four salts with nearly degenerate d orbitals Fe's Mössbauer splittings were mostly 1.6 to 3 times too large."}, "notes": ["The gradients are for atoms at rest. Vzz is the tensor's principal value of largest size. A coupling is the size of eQVzz/h, for the isotope's tabulated quadrupole moment Q (Stone, IAEA, INDC(NDS)-0833, 2021).", "Spin–orbit coupling is left out, which can move the gradients at and beside W. In our tests it moved some heavy elements' by next to nothing, and Bi's in Bi₂Se₃ by over half.", "We haven't compared a gradient at W with measurement, so the known error doesn't cover it.", "The gradients are those of the magnetic state, whose order, uneven filling of the orbitals or slight distortion can give a site a gradient or an asymmetry that the structure's symmetry forbids. Where it makes a site's atoms differ, the largest is given. An NQR line leaves out the hyperfine field of that order, which would split it.", "The remaining notes are on the crystal's structure and ground state.", "In our tests on oxides, the gap in r²SCAN with a U missed measured ones by 0.5 eV on average, and was about as often too wide as too narrow.", "r²SCAN+U+rVV10 can choose the wrong magnetic order, or give one to a crystal that really has none."], "caution": "The crystal's structure or ground state is in some doubt; see the notes after the results.", "structure": {"origin_choice": 2, "cell": {"a": 6.731, "c": 5.054}, "sites": [["Fe", "2c", 0.25, 0.25, 0.2647], ["W", "2a", 0.75, 0.25, 0], ["O", "8i", 0.25, 0.5374, 0.2076], ["Cl", "2c", 0.25, 0.25, 0.7144]], "relaxed_in": "r²SCAN+U+rVV10 (U = 2.5 eV on Fe and 3 eV on W)", "starting_structure": "a calculated one from the Materials Project"}, "values": {"sites": {"Fe": {"Vzz_1e21_V_per_m2": 7.3, "asymmetry": 0.0}, "W": {"Vzz_1e21_V_per_m2": 2.03, "asymmetry": 0.13}, "O": {"Vzz_1e21_V_per_m2": 4.22, "asymmetry": 0.26, "isotope": "17O", "quadrupole_coupling_size_MHz": 2.61, "highest_NQR_line_MHz": 0.773}, "Cl": {"Vzz_1e21_V_per_m2": 13.2, "asymmetry": 0.0, "Vzz_axis": "along c (towards a neighbouring Fe)", "isotope": "35Cl", "quadrupole_coupling_size_MHz": 26.1, "highest_NQR_line_MHz": 13.1}}}, "ground_state": {"method": "r²SCAN+U+rVV10", "program": "dft", "energy_above_hull_meV_per_atom": 53, "magnetic_order": "antiferromagnetic"}, "notes_on_the_results": {"notes": ["By Löwdin's projections, Cl's p orbital along the axis of Vzz holds 1.74 electrons, and the two across it 1.93 each on average. These counts move charge from anions to cations, so they compare only between sites with like neighbours, and to about 0.03 electron. In our tests an imbalance of under 0.2 electron followed the gradient poorly.", "The remaining notes are on the crystal's structure and ground state.", "The crystal's strongest bonds, judged by their lengths, formed layers before its relaxation, and now form a three-dimensional network."]}, "run_times": {"this_property": ["r²SCAN+U+rVV10 single point with electric field gradients (28 atoms, 96 k-points, spin-polarised): 28 s on 16 vCPUs (AMD EPYC).", "r²SCAN+U+rVV10 single point (28 atoms, 96 k-points, spin-polarised): 49 s on 16 vCPUs (AMD EPYC).", "Together these used 21 vCPU-minutes."]}}